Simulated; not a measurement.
{"formula": "Nb3CrGa2C2", "space_group": "P3m1", "property": "magnetic ordering temperature, exchange couplings and magnons", "method": {"name": "r²SCAN linear response, with a classical Monte Carlo", "program": "The DFT code and UppASD 6.0.2"}, "notes": ["The spins are turned slightly, with all the electrons free to relax, and the energy is mapped on E = −Σ J e·e over pairs of unit vectors, so a positive J favours parallel spins.", "The Curie–Weiss temperature is much rougher than an ordering temperature, and can have the wrong sign where couplings compete.", "A coupling's neighbours are the number of such pairs that an atom of its first site has, on average.", "The remaining notes are on the crystal's structure and ground state.", "r²SCAN puts the magnetic metals Cr, Fe and Co too low in energy beside many of their compounds, so one that has been made can seem unstable, most of all where that element is among its competing phases.", "r²SCAN can give a metal moments that are too large, or that the real one lacks, and can choose the wrong order."], "caution": "Some of these results are doubtful; see the notes after them.", "values": {"curie_temperature_K": 224, "mean_field_temperature_K": 589, "curie_weiss_temperature_K": 589, "model_keeps_the_order": true, "magnon_bandwidth_meV": 282, "spin_wave_stiffness_meV_Å2": 78, "exchange_stiffness_pJ_per_m": 0.63, "mean_spins_with_what_they_induce_μB": {"Cr": 2.23}, "chief_couplings": [{"pair": "Cr–Cr", "distance_Å": 3.1, "neighbours": 6, "J_meV": 31.9}, {"pair": "Cr–Cr", "distance_Å": 5.36, "neighbours": 6, "J_meV": 3.6}, {"pair": "Cr–Cr", "distance_Å": 6.19, "neighbours": 6, "J_meV": -13.5}, {"pair": "Cr–Cr", "distance_Å": 8.19, "neighbours": 12, "J_meV": 1.6}, {"pair": "Cr–Cr", "distance_Å": 15.7, "neighbours": 12, "J_meV": 0.24}, {"pair": "Cr–Cr", "distance_Å": 15.7, "neighbours": 12, "J_meV": 0.05}]}, "structure": {"cell": {"a": 3.097, "c": 13.391}, "sites": [["Nb", "1a", 0, 0, 0], ["Nb", "1a", 0, 0, 0.327], ["Nb", "1b", "1/3", "2/3", 0.5118], ["Cr", "1b", "1/3", "2/3", 0.8324], ["Ga", "1a", 0, 0, 0.6768], ["Ga", "1b", "1/3", "2/3", 0.163], ["C", "1c", "2/3", "1/3", 0.4199], ["C", "1c", "2/3", "1/3", 0.9019]], "relaxed_in": "r²SCAN", "starting_structure": "a calculated one from the Open Quantum Materials Database"}, "ground_state": {"method": "r²SCAN", "program": "dft", "energy_above_hull_meV_per_atom": 55, "magnetic_order": "ferromagnetic", "kind_of_order_is_decided_in_this_method": false}, "notes_on_the_results": {"notes": ["In this calculation it is a metal.", "All of one atom's couplings add up to: Cr +152 meV. The model fades them out between 12 and 24 Å, and each sum is of the faded ones, though the chief couplings are given whole.", "In the model this order is stable against every small turn, so no spiral, canting or other order lies lower.", "Couplings that oppose this order cancel 39% of those that favour it. The Monte Carlo's figure is sensitive to errors in that share.", "The magnons are from linear spin-wave theory without anisotropy. Their stiffness is the geometric mean of three principal values that run from 53 to 170 meV Å². The higher magnons would be broadened by the electrons' spin flips.", "The response is on a k-mesh of 972 points, with a smearing of 0.1 eV.", "A metal's distant couplings converge slowly. In our test on 142 metals of up to 16 atoms, by the force theorem, a k-mesh 1.5 times as fine, with the couplings faded out by 36 Å, changed the mean-field temperature by a median 1%. It changed those stiffnesses and magnon speeds that we would give as values by a median 3%, and one in ten by over 14%, and it reversed the order's stability against small turns in 9 of the metals.", "The remaining notes are on the crystal's structure and ground state.", "The magnetic order is undecided, since the lowest states are too close to rank with confidence."]}, "run_times": {"this_property": ["r²SCAN single point (8 atoms, 162 k-points, spin-polarised, light settings): 12 s on 4 vCPUs (AMD EPYC).", "r²SCAN single point with exchange couplings (8 atoms, 972 k-points, spin-polarised): 7.7 min on 8 vCPUs (Intel Xeon).", "UppASD, classical Heisenberg Monte Carlo temperature scan with the model's ground state and spin waves (1 spin and 256 couplings per cell, supercells of some thousands of spins): 4.5 min on 2 vCPUs (AMD EPYC).", "Together these used 71 vCPU-minutes."]}}